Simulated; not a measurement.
{"conductor": "NiAl (CsCl type)", "boundary": "Σ3 (111)[1-10] symmetric tilt boundary", "disorientation_deg": 60.0, "guest": "Ti in place of Ni", "series": ["The resistance that guests add to the Σ3 (111)[1-10] symmetric tilt boundary of NiAl (CsCl type)", "The resistance that Ti adds to conductors' grain boundaries"], "method": "Landauer transmission at zero bias between two semi-infinite perfect crystals, from plane-wave PAW DFT in our DFT code, in r²SCAN, PBEsol and LAK (the meta-GGA of Lebeda, Aschebrock and Kümmel), all on one structure. The junction's potential comes from a slab of 60 atoms, with about 15 Å or more of each crystal, k-points that span 38 Å or more, a Gaussian smearing of 0.1 eV and no search for lower electronic states. Each crystal's potential comes from a bulk run of its own. The plane waves fade out smoothly around 480 eV in r²SCAN, 360 eV in PBEsol and 570 eV in LAK. The conductance per area, G, is averaged over the electrons' energies at 300 K, with the atoms at rest, and is summed over 1,066 inequivalent k-points in r²SCAN, which the program refined. With G₁ and G₂ the perfect crystals' ballistic conductances, the specific resistance is 1/G − (1/G₁ + 1/G₂)/2, a formula that takes the arriving electrons' directions to be randomised. 1 fΩ m² is 10⁻¹⁵ Ω m². Those sizes and methods are of the cell with 7.04 guests per nm². The clean boundary has the same cutoffs, in its own repeat.", "structure_found_by": "The clean boundary is flat, ordered and at 0 K. 665 trials on interatomic potentials, ranked by the learned potential PET-MAD, proposed its forms, at the crystal's own composition. r²SCAN relaxed the best in a periodic bicrystal, whose boundaries are about 14 Å apart, and this is the lowest that ended soundly, or the simplest that ties with it. It was then set between two perfect crystals at r²SCAN's lattice, which were held at the offset of that bicrystal's grains, and r²SCAN relaxed the 21 Å between them again, in a slab with about 7 Å or more of each. At 1.76 guests per nm², a learned potential proposed the guest's sites, r²SCAN relaxed 2 of them, and the lowest sound one was taken. Each denser cell starts from that site in a smaller repeat, with no new search, so it needn't be the lowest form at its coverage, and whether it would form wasn't calculated. Every cell was relaxed as a bicrystal with guests at one of its two boundaries, whose grains could part and slide, and then between perfect crystals as the clean one was. The guests are an ordered array, and not a random one. The dilute guest had no moment over 0.1 μB, so no cell has spin.", "tests": "On 15 ordered grain boundaries in 11 conductors, 25 Å of each crystal in the slab changed the resistance by at most 0.5%. Relaxing a region about 10 Å thicker around each of those boundaries changed its resistance by at most 2%. As a second code, SIESTA with TBtrans repeated 200 of our smaller ordered boundaries in PBEsol, on the same structures and by the same formula. Of those, 95 had a guest, and 183 were drawn at random. It gave no result on 2 more. Our DFT code's whole resistance differed from SIESTA's by a median 1.3%, and by at most 20%. In seven null tests, in which the guest was the host's own atom in a shaken supercell, the resistance came within 1.5% of the clean boundary's, and our margin for a real change is twice that. Without the refined run, what the guests add in the main method moved by a median 0.2% of the clean boundary's resistance, and by at most 3%, in 51 cells of 19 cases. A null test at copper's coherent twin was then 3.6% off, so without that run the margin is 7% at a boundary that reflects under a tenth.", "lab_check": "We found no usable measurement of what a known amount of an impurity adds to a boundary's resistance. On elemental metals' clean boundaries this method missed its lab check, as in earlier studies, since real polycrystals resisted up to several times as much.", "the_dilute_site": {"about": "In r²SCAN, PBEsol and RPBE, on r²SCAN's structures, scaled to each method's lattice, at a fixed length and at 0 K. A negative energy favours the boundary over the guest's lowest such site in the bulk. In 20 tests, twice the area moved such an energy by about 0.04 eV on average (3 to 6% of the mean size), and by 0.2 eV at most. The lab check above isn't of these energies.", "sort": "in place of Ni", "distance_from_the_boundary's_plane_A": 2.54}, "by_coverage": [{"guests_per_nm2": 1.76, "guests'_spacing_along_their_rows_and_between_those_A": [8.1, 7.0], "doubts": ["Some of these results are doubtful; see the notes after them."], "results": {"r²SCAN": {"specific_resistance_fOhm_m2": 1.26, "conductance_per_fOhm_m2": 0.4567, "perfect_crystal's_ballistic_conductance_per_fOhm_m2": 1.08, "percent_of_channels_reflected": 57.7, "program's_estimate_of_the_k_sum's_error_in_the_conductance_percent": 0.8}, "PBEsol": {"specific_resistance_fOhm_m2": 1.29, "conductance_per_fOhm_m2": 0.452, "perfect_crystal's_ballistic_conductance_per_fOhm_m2": 1.08, "percent_of_channels_reflected": 58.3, "program's_estimate_of_the_k_sum's_error_in_the_conductance_percent": 0.8}, "LAK": {"specific_resistance_fOhm_m2": 1.25, "conductance_per_fOhm_m2": 0.4593, "perfect_crystal's_ballistic_conductance_per_fOhm_m2": 1.08, "percent_of_channels_reflected": 57.4, "program's_estimate_of_the_k_sum's_error_in_the_conductance_percent": 0.8}}, "clean_boundary's_specific_resistance_fOhm_m2": {"r²SCAN": 0.7, "PBEsol": 0.679, "LAK": 0.718}, "added_resistance_fOhm_m2": {"r²SCAN": 0.564, "PBEsol": 0.611, "LAK": 0.532}, "added_as_percent_of_the_clean": {"r²SCAN": 81, "PBEsol": 90, "LAK": 74}, "agreement": "All 3 methods with a value have it raise the resistance, by 74% to 90%.", "in_r²SCAN": {"guest's_neighbours_within_1.25_times_its_shortest_bonds_A": {"Al": [2.6, 2.6, 2.6, 2.65, 2.65, 2.65, 2.67, 2.68], "Ni": [2.64, 2.65, 2.65, 2.88, 2.88, 2.88]}, "widening_over_the_clean_boundary_A": 0.07, "grains'_slide_from_the_start_A": 0.0, "largest_change_in_a_distance_under_3.5_A_from_the_start_A": 0.03, "guest's_Bader_charge_e": 1.1}, "notes_on_the_results": {"doubts": ["In r²SCAN and PBEsol and LAK this cell or the clean one lacks the second, refined self-consistent run, so their difference is less sure."]}}, {"guests_per_nm2": 3.52, "guests'_spacing_along_their_rows_and_between_those_A": [4.0, 7.0], "doubts": ["Some of these results are doubtful; see the notes after them."], "results": {"r²SCAN": {"specific_resistance_fOhm_m2": 1.68, "conductance_per_fOhm_m2": 0.3837, "perfect_crystal's_ballistic_conductance_per_fOhm_m2": 1.08, "percent_of_channels_reflected": 64.5, "program's_estimate_of_the_k_sum's_error_in_the_conductance_percent": 0.7}, "PBEsol": {"specific_resistance_fOhm_m2": 1.61, "conductance_per_fOhm_m2": 0.3951, "perfect_crystal's_ballistic_conductance_per_fOhm_m2": 1.08, "percent_of_channels_reflected": 63.5, "program's_estimate_of_the_k_sum's_error_in_the_conductance_percent": 0.8}, "LAK": {"specific_resistance_fOhm_m2": 1.73, "conductance_per_fOhm_m2": 0.376, "perfect_crystal's_ballistic_conductance_per_fOhm_m2": 1.08, "percent_of_channels_reflected": 65.1, "program's_estimate_of_the_k_sum's_error_in_the_conductance_percent": 0.8}}, "clean_boundary's_specific_resistance_fOhm_m2": {"r²SCAN": 0.7, "PBEsol": 0.679, "LAK": 0.718}, "added_resistance_fOhm_m2": {"r²SCAN": 0.98, "PBEsol": 0.929, "LAK": 1.01}, "added_as_percent_of_the_clean": {"r²SCAN": 140, "PBEsol": 137, "LAK": 141}, "agreement": "All 3 methods with a value have it raise the resistance, by 137% to 141%.", "in_r²SCAN": {"guest's_neighbours_within_1.25_times_its_shortest_bonds_A": {"Ni": [2.44, 2.77, 2.77, 2.91, 2.91, 3.14], "Al": [2.63, 2.68, 2.74, 2.74, 2.76, 2.77, 2.77, 2.77]}, "widening_over_the_clean_boundary_A": 0.24, "grains'_slide_from_the_start_A": 0.33, "largest_change_in_a_distance_under_3.5_A_from_the_start_A": 0.87, "guest's_Bader_charge_e": 1.2}, "notes_on_the_results": {"doubts": ["From its start at the searched site the grains slid by 0.3 Å, and neighbours' distances changed by up to 0.9 Å. So the boundary has changed its form, and the added resistance includes that.", "In r²SCAN and PBEsol and LAK this cell or the clean one lacks the second, refined self-consistent run, so their difference is less sure."]}}, {"guests_per_nm2": 7.04, "guests'_spacing_along_their_rows_and_between_those_A": [4.0, 3.5], "doubts": ["Some of these results are doubtful; see the notes after them."], "results": {"r²SCAN": {"specific_resistance_fOhm_m2": 3.61, "conductance_per_fOhm_m2": 0.2204, "perfect_crystal's_ballistic_conductance_per_fOhm_m2": 1.08, "percent_of_channels_reflected": 79.6, "program's_estimate_of_the_k_sum's_error_in_the_conductance_percent": 0.9}, "PBEsol": {"specific_resistance_fOhm_m2": 3.15, "conductance_per_fOhm_m2": 0.2454, "perfect_crystal's_ballistic_conductance_per_fOhm_m2": 1.08, "percent_of_channels_reflected": 77.3, "program's_estimate_of_the_k_sum's_error_in_the_conductance_percent": 0.8}, "LAK": {"specific_resistance_fOhm_m2": 3.89, "conductance_per_fOhm_m2": 0.2078, "perfect_crystal's_ballistic_conductance_per_fOhm_m2": 1.08, "percent_of_channels_reflected": 80.7, "program's_estimate_of_the_k_sum's_error_in_the_conductance_percent": 0.9}}, "clean_boundary's_specific_resistance_fOhm_m2": {"r²SCAN": 0.7, "PBEsol": 0.679, "LAK": 0.718}, "added_resistance_fOhm_m2": {"r²SCAN": 2.91, "PBEsol": 2.47, "LAK": 3.17}, "added_as_percent_of_the_clean": {"r²SCAN": 416, "PBEsol": 364, "LAK": 441}, "agreement": "All 3 methods with a value have it raise the resistance, by 364% to 441%.", "in_r²SCAN": {"guest's_neighbours_within_1.25_times_its_shortest_bonds_A": {"Ni": [2.62, 2.62, 2.62, 3.11, 3.11, 3.11], "Al": [2.7, 2.7, 2.7, 2.77, 2.77, 2.77, 2.79, 2.86]}, "widening_over_the_clean_boundary_A": 0.42, "grains'_slide_from_the_start_A": 0.01, "largest_change_in_a_distance_under_3.5_A_from_the_start_A": 0.83, "guest's_Bader_charge_e": 1.23}, "notes_on_the_results": {"doubts": ["From its start at the searched site the grains slid by 0.0 Å, and neighbours' distances changed by up to 0.8 Å. So the boundary has changed its form, and the added resistance includes that.", "In r²SCAN and PBEsol and LAK this cell or the clean one lacks the second, refined self-consistent run, so their difference is less sure."]}}], "the_boundary": {"about": "In r²SCAN, for the clean boundary in the periodic bicrystal. A bond joins unlike atoms within 3.1 Å. An atom is disturbed if its neighbours lie, as a root mean square, over a tenth of the shortest bond from their places in either grain.", "lattice_constants_A": [2.864, 2.864, 2.864], "energy_J_m2": 0.834, "excess_volume_A3_per_A2": 0.34, "repeat's_area_A2": 14.2, "the_boundary's_plane_is": "a mirror", "disturbed_atoms_per_nm2": 35.2, "net_bonds_missing_per_nm2": 14.1, "shortest_distances_A": {"bicrystal": {"Al–Al": 2.83, "Al–Ni": 2.34, "Ni–Ni": 2.36}, "bulk": {"Al–Al": 2.86, "Al–Ni": 2.48, "Ni–Ni": 2.86}}}, "structure_at_7.04_guests_per_nm2": {"guest's_place_among_the_atoms_between_counted_from_0": 8, "repeat_in_the_plane_A": [[4.05, 0.0, 0.0], [2.025, 3.5074, 0.0]], "lower_crystal": {"fills_the_heights_below_A": 3.842, "vectors_A": [[-2.025, 3.5074, 0.0], [-4.05, 0.0, 0.0], [-2.025, 1.1691, 1.6534]], "atoms_A": [["Ni", 3.041, 1.758, 4.256], ["Al", 3.041, 1.758, 6.736]]}, "atoms_between_A": [["Ni", 3.041, 1.758, 4.265], ["Al", 1.016, 0.589, 5.072], ["Ni", 5.066, 2.927, 5.922], ["Al", 3.041, 1.758, 6.751], ["Ni", 1.016, 0.589, 7.521], ["Al", 5.066, 2.927, 8.431], ["Ni", 3.041, 1.758, 9.244], ["Al", 1.016, 0.589, 9.943], ["Ti", 5.066, 2.927, 11.292], ["Ni", 1.016, 0.589, 12.468], ["Al", 3.041, 1.758, 12.769], ["Al", 5.065, 2.927, 14.087], ["Ni", 1.015, 0.589, 14.972], ["Al", 3.04, 1.758, 15.781], ["Ni", 5.065, 2.927, 16.543], ["Al", 1.015, 0.589, 17.42], ["Ni", 3.04, 1.758, 18.246], ["Al", 5.065, 2.927, 19.056], ["Ni", 1.015, 0.589, 19.901], ["Al", 3.04, 1.758, 20.72], ["Ni", 5.065, 2.927, 21.55], ["Al", 1.015, 0.589, 22.374], ["Ni", 3.04, 1.758, 23.199], ["Al", 5.065, 2.927, 24.028]], "upper_crystal": {"fills_the_heights_above_A": 24.438, "vectors_A": [[2.025, -3.5074, 0.0], [4.05, 0.0, 0.0], [2.025, -1.1691, 1.6534]], "atoms_A": [["Ni", 3.04, 1.758, 18.238], ["Al", 3.04, 1.758, 20.718]]}}, "run_times": ["r²SCAN relaxation between two leads, in our DFT code, 2 runs (40 to 41 atoms): 14 to 82 s each on 16 vCPUs (AMD EPYC, Intel Xeon 6975P-C).", "r²SCAN relaxation of a bicrystal and its third vector, in our DFT code, 2 runs (128 atoms): 12 to 135 s each on 32 vCPUs (AMD EPYC, AMD EPYC 9755).", "r²SCAN relaxation between two leads, in our DFT code, 2 runs (82 to 164 atoms): 91 to 237 s each on 32 vCPUs (AMD EPYC 9755, Intel Xeon).", "r²SCAN transmission in our DFT code, 2 runs (122 to 244 atoms): 1,198 to 3,537 s each on 32 vCPUs (AMD EPYC, AMD EPYC 9755).", "PBEsol transmission in our DFT code, 2 runs (122 to 244 atoms): 836 to 3,447 s each on 32 vCPUs (AMD EPYC 9755, Intel Xeon).", "LAK transmission in our DFT code, 2 runs (122 to 244 atoms): 3,095 to 7,111 s each on 32 vCPUs (Intel Xeon).", "r²SCAN transmission in our DFT code, 2 runs (60 to 61 atoms): 159 to 1,050 s each on 16 vCPUs (Intel Xeon, Intel Xeon 6975P-C).", "PBEsol transmission in our DFT code, 2 runs (60 to 61 atoms): 201 to 527 s each on 16 vCPUs (Intel Xeon, Intel Xeon 6975P-C).", "LAK transmission in our DFT code, 2 runs (60 to 61 atoms): 148 to 1,009 s each on 16 vCPUs (AMD EPYC, AMD EPYC 9755).", "r²SCAN relaxation of a bicrystal and its third vector, in our DFT code, 4 runs (32 to 64 atoms): 16 to 421 s each on 16 vCPUs (AMD EPYC 9755, Intel Xeon)."]}